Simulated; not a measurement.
{"formula": "TaNiSi", "space_group": "Pnma", "property": "relaxed structure and formation energy", "method": {"name": "r²SCAN", "program": "dft", "known_error": "On alloys and other crystals with few anions or none in our tests, it missed measured formation enthalpies by 0.05 eV per atom and volumes by 1.5% on average. Its competing phases and elements may have used any of our builds. Put on one zero, their energies agreed within 0.13 meV per atom in nine of ten, but about one magnetic run in fifty ended in another state."}, "notes": ["A learned potential took the relaxation's first steps, and DFT finished it. No distortion of lower symmetry was looked for, except any that an order of spins or orbitals brings, so the crystal may be unstable against one.", "The values with spin–orbit coupling rest on a further run, with no atom moved. All the others leave it out.", "The hull is built from a list of measured and predicted phases of these elements, in the same method. Most of those were relaxed by a learned potential and then loosely by DFT, which in a few left the potential's cell as it was.", "In our tests the cohesive energies of 22 transition metals missed by 0.4 eV per atom on average, and a compound carries its elements' errors in proportion.", "The states at the Fermi level are averaged over about 0.1 eV.", "The formation energy is relative to bcc Ta, ferromagnetic fcc Ni and diamond Si.", "The relaxed crystal is itself among the listed phases, one from the Materials Project."], "values": {"formation_energy_eV_per_atom": -0.715, "energy_above_hull_meV_per_atom": 0, "cohesive_energy_eV_per_atom": 6.47, "band_gap_eV": 0.0, "states_at_fermi_level_per_eV_per_atom": 0.53, "unenhanced_sommerfeld_coefficient_mJ_per_K2_per_mol_of_atoms": 1.24, "density_g_per_cm3": 11.19, "volume_Å3_per_atom": 13.24, "magnetic_order": "none", "formation_energy_with_spin_orbit_eV_per_atom": -0.714, "band_gap_with_spin_orbit_eV": 0.0, "states_at_fermi_level_with_spin_orbit_per_eV_per_atom": 0.53, "dimensions_of_bonding": 3, "is_polar": false, "nearest_neighbours_Å": {"Ni–Si": 2.28, "Ta–Si": 2.62}, "neighbours": {"Ta": "5 Si (1 at 2.62, 2 at 2.64 and 2 at 2.65 Å), 6 Ni at 2.76 to 2.89 Å and 4 Ta (2 at 3.09 and 2 at 3.26 Å)", "Ni": "4 Si (2 at 2.28, 1 at 2.33 and 1 at 2.34 Å), 6 Ta at 2.76 to 2.89 Å and 2 Ni at 2.84 Å [distorted cuboctahedron]", "Si": "4 Ni (2 at 2.28, 1 at 2.33 and 1 at 2.34 Å) and 5 Ta (1 at 2.62, 2 at 2.64 and 2 at 2.65 Å)"}, "shortest_distances_of_other_pairs_Å": {"Si–Si": 3.63}, "lowest_mixture_of_other_formulas": [{"formula": "Ta2NiSi2", "space_group": "C2/c", "share_of_atoms": 0.532, "formation_energy_eV_per_atom": -0.698, "structure_is_from": "our own calculations"}, {"formula": "Ta6Ni16Si7", "space_group": "Fm-3m", "share_of_atoms": 0.411, "formation_energy_eV_per_atom": -0.626, "structure_is_from": "the Materials Project"}, {"formula": "Ta5Si3", "space_group": "I4/mcm", "share_of_atoms": 0.057, "formation_energy_eV_per_atom": -0.669, "structure_is_from": "the Materials Project"}], "energy_above_that_mixture_meV_per_atom": -48}, "structure": {"cell": {"a": 6.18, "b": 3.668, "c": 7.011}, "sites": [["Ta", "4c", 0.0163, 0.25, 0.1769], ["Ni", "4c", 0.1562, 0.25, 0.5704], ["Si", "4c", 0.2828, 0.25, 0.8856]], "relaxed_in": "r²SCAN", "before_relaxation": {"source": "a calculated one from the Materials Project", "space_group": "Pnma", "cell": {"a": 6.184, "b": 3.669, "c": 7.016}, "sites": [["Ta", "4c", 0.0172, 0.25, 0.1767], ["Ni", "4c", 0.1553, 0.25, 0.5695], ["Si", "4c", 0.2819, 0.25, 0.8846]]}}, "notes_on_the_results": {"notes": ["Learned potentials relaxed some other structures of this formula and put them higher, and DFT didn't calculate them. The nearest is in space group P-62m, and is estimated to lie about 105 meV per atom higher.", "No lower state came from starting with parallel or opposed spins."]}, "run_times": {"relaxation_and_ground_state": ["The learned potential PET-OMat, first guess at the structure, which DFT may not use (12 atoms): 10 s on 4 vCPUs (Intel Xeon).", "r²SCAN single point, 12 runs: from 6 s (12 atoms, 224 k-points, light settings) to 38 s (24 atoms, 120 k-points, spin-polarised, light settings) on 4 vCPUs, summing to 3.9 min.", "r²SCAN relaxation (12 atoms, 240 k-points, 6 steps): 9 s on 16 vCPUs (AMD EPYC).", "r²SCAN single point with band energies (12 atoms, 280 k-points, bands at 254 k-points): 45 s on 4 vCPUs (Intel Xeon Platinum 8375C).", "r²SCAN single point with density of states (12 atoms, 108 k-points, 864-point k-mesh for the density of states): 22 s on 4 vCPUs (Intel Xeon Platinum 8375C).", "r²SCAN+SOC single point with density of states (12 atoms, 108 k-points, 864-point k-mesh for the density of states): 70 s on 4 vCPUs (Intel Xeon 6975P-C).", "Together these used 28 vCPU-minutes."]}}